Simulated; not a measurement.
{"film": "Mo", "face": "Mo(110)", "precursor": "MoCl5", "co_reactants": ["SiH4"], "about": "A calculated cycle of thermal atomic layer deposition (ALD), in growth on one face of the film itself, so it says nothing of nucleation on another material. Its values are calculated, and use a measurement only where they say so. The precursor and the process may never have been tried, and volatility wasn't calculated. * marks an adsorbed species, (g) a gas and (s) a solid. Formulas show which atoms are joined, and no multiple bonds.", "caveat": "In rev-vdW-DF2's tests of this slab with Cl, CO and an adatom, a finer k-mesh than the energies' moved an energy of adsorption by up to 0.03 eV (1.5%), a wider cell (where the site was the same) by 0.02 eV (0.8%), and more held layers by 0.02 eV (0.9%), where the percentages are of those energies' mean size.", "series": ["Thermal ALD on Mo(110) with SiH4, in which the metal's precursor changes", "Thermal ALD on Mo(110) from MoCl5, in which the co-reactant changes", "Thermal ALD from MoCl5 and SiH4, in which the film or its face changes"], "conditions": "MoCl5 at 10 Pa for 2 s, then SiH4 at 100 Pa for 10 s, each followed by 5 s in vacuum.", "method": {"slab": "The slab was cut from the crystal at rev-vdW-DF2's lattice (a = 3.149 Å), and is 6.7 Å thick, with its lowest 50% of atoms held.", "dft": "Plane-wave PAW DFT in our DFT code. Each adsorbed fragment and each step was calculated alone on a slab about 11 to 14 Å wide. Learned potentials proposed poses and paths, and rev-vdW-DF2 gave the structures and the adsorbates' harmonic vibrations. r²SCAN+rVV10, optB88-vdW and RPBE are single points on those. optB88-vdW is close kin to rev-vdW-DF2, so their agreement shows little. RPBE has no dispersion, and can leave a molecule unbound on those structures, which acts as a false barrier to its landing, so its kinetics means little for bulky precursors.", "network": "The steps were listed by rule: the loss of each ligand, the scissions of small fragments, chosen transfers of H and of ligands, and the ways to volatile products. A step outside that list may be faster. A metal complex or silane that any of our cycles doses is taken only in the pose in which it lands, even where a step makes it on the face. Some have a form that is lower by 0.2 to about 2 eV, so such a step can be far too slow.", "rates": "Harmonic transition-state theory, on the adsorbates' own modes less a saddle's lowest, with those under 50 cm⁻¹ raised to that, and ideal gases with their full entropy. There's no tunnelling, and equivalent paths count once. Diffusion and a molecule's landing in its adsorbed state are assumed to have no barrier. An atom joins or leaves a solid, with no barrier, as a bare adatom. On a flat face a lone one usually lies well above the solid, so the last ligand may leave more easily at a real step or island. A metal atom can also do so with one of the face's O, as at a kink, and in a further run with one halogen. Either can give etching, which may or may not be real. Where DFT's layers of a compound film's own elements, or of Al or Zn, gather into islands, atoms also pass straight between those and the solids, which can speed etching as well as growth, though a step's values are a lone adatom's. Other atoms first have to leave theirs.", "simulation": "Our own mean-field rate equations, with 15 sites a nm² and nothing fitted to measurements, ran from the clean face for up to 100 cycles. Residues can go on building up for thousands, so even a growth that isn't marked as still changing may later fall, or stop. By-products never return, one with a metal, Si or B but no C or H leaves no faster than its vapour pressure in that functional allows (where it isn't also a reactant, and the calculated solids and 100 Pa of O2 can make it up; RPBE's is often many powers of ten above the others', and can give false etching), and the face keeps its structure. In a cycle, residues stay on top and block the face, and a solid that their chemical potentials favour is only noted. The precursor was also run by itself, on the steps that all its cycles on this face share, and once more with its metal's carbides, nitrides, oxides and phosphides free to grow and one atomic layer of the film within reach. Any carbon of its own can also become graphite, with no barrier, in a third such run, and in no other. In those three its own O, and its N except on a nitride, are crowded as its other fragments are. No other solid has a surface of its own, so the model can miss the growth of an oxide that ends a real window. The cycles ended sooner only where they repeated exactly, or were very slow to integrate. Any others are marked as still changing if their deposit varied by over 5% plus 0.005 atoms a nm² in the last 30, unless they swing. A swing's mean can depend on the time steps. Si or B that nothing takes up stays adsorbed, so its dose limits itself by assumption. Bare foreign adatoms that are under 1e-20 a site name no solid, unless the face also holds islands of them, or bare carbon chains.", "crowding": "A fragment's binding weakens as in DFT's layers of it, or of one with the same two or more atoms other than H, and steeply beyond the densest, which a small cell can make too sharp for a large ligand. Any other, and NH3, is raised by the layer's spreading pressure times its van der Waals footprint, and if it's volatile by at most its binding. Any attraction in DFT's layers is left out, unless single atoms gather into islands. A gas with a calculated vapour pressure counts as volatile above 1e-4 Pa, a sharp switch that can itself start or stop the growth. Only this cycle's own layers lend their curves, so another cycle on this face may crowd the same fragment differently. A molecule that may lie on top of the layer takes almost no room, so one that evaporates slowly can pile up past a layer. A metal complex's saddle is raised as its reactants are, and any other by the mean of its two sides. There are no hydrogen bonds between unlike species, so NH3 and H2O are hindered too much. In 5678 of our rev-vdW-DF2 calculations of a fragment or a saddle in a layer of another, made after this rule was chosen, the mean rise was 0.52 eV, and 0.80 eV by this rule, whose mean error was 0.50 eV (77% of the rises' mean size). 40% of those layers were of O, CO, Cl or F, and 75% on pure metals. A full layer can jam, since a step's products need their whole size in it, which can give a false lack of growth. Growth can be very sensitive to those sizes: making one residue 7% smaller cut one cycle's a hundredfold, and giving fragments that differ only in H their own sizes, in place of one, moved some onsets by over 200 K, in several functionals alike. The model also assumes that H crowds only H, that bare metal atoms crowd only each other, that a co-reactant's own O, N, halogen, Si, B, Al or Zn species crowd only each other (but for O beside a halide or oxide precursor), and that all the rest crowd each other. In DFT's layers those groups do crowd each other. The assumption stands in for a real layer's defects and for reactions on top of it, so the groups' amounts can add up to more than a real face holds. One further run has a single group."}, "checks_against_measurements": ["This model missed our pass mark against published processes (70% of each outcome right, and temperatures within 50 K, better than guessing their median and 75% in order). So did an earlier version, whose cases guided its changes. It ran at its own doses, on flat faces, and is fitted to no case, but wasn't built blind to any. Growth counted, self-limited or not, at any temperature that the paper tried, unless one foreign solid stayed favoured. The figures are rev-vdW-DF2's. Its new cases are too few for a pass. Of 6 processes that grew the metal, it grew it in 3, but all of those are just old cases with one more dose. In 6 that grew an oxide or a nitride, it grew no metal, but nothing else either. For 7 precursors, its temperatures of decomposition were a mean 219 K from the published ones (42% of the absolute temperature; +162 K with its sign), or 120 K (23%; +40 K) if their carbon can become graphite, against 85 K for guessing their median. Many of the published ones are only upper bounds, and one is disputed. On the old cases, which are no test of the changes, it grew the metal in 19 of the 24 that did (RPBE in 4, and rev-vdW-DF2 in 2 if every adsorbate crowds every other), and wrongly in 3 of the 11 that didn't. It was off by 78 K (16%; +58 K) in 18 lowest reported temperatures of growth, against 47 K for guessing, and by 267 K (50%; +255 K) in 8 of decomposition, or 126 K (24%; +37 K) with graphite, against 86 K. Temperatures outside 50 to 650 °C count as those ends, and without graphite 9 of the 15 precursors didn't decompose below 650 °C. Most of the processes that grew the metal burn the ligands of Ru, Rh or Ir, and none confirms the model's growth from a chloride, or of a silicide or an aluminide.", "Against the tabulated enthalpies of 26 whole reactions of 12 precursors (halides, carbonyls and RuO₄), for each molecule of precursor, the mean absolute error was 1.57 eV (47% of the mean size) in rev-vdW-DF2, 1.59 (47%) in r²SCAN+rVV10, 1.94 (57%) in optB88-vdW and 1.76 (52%) in RPBE. Every one was too far uphill in every method, so the methods' spread doesn't show this error. VASP repeated three of them in all but RPBE, and was a further 0.05 to 0.36 eV uphill (2% to 13% of the error). In rev-vdW-DF2, 93 differences between them of over 0.3 eV (5.1 on average) were 15% off, and 95% had the right sign. So rev-vdW-DF2 missed our pass mark (0.5 eV and 15%). For 3 that burn two precursors' ligands, the mean absolute error was 5.53 eV (8.9% of the mean size) in rev-vdW-DF2, 4.46 (7.1%) in r²SCAN+rVV10, 5.67 (9.1%) in optB88-vdW and 4.88 (7.8%) in RPBE. So rev-vdW-DF2 missed our pass mark (the same).", "Against 15 barriers of small molecules on Ru, Rh, Ir and NiAl, derived from measurements (three are those of functionals that match molecular beams, one of them RPBE), the mean absolute error was 0.41 eV (46% of the mean size) in rev-vdW-DF2, 0.50 (55%) in r²SCAN+rVV10, 0.35 (39%) in optB88-vdW and 0.16 (18%) in RPBE. On average rev-vdW-DF2 put the 7 from the gas 0.56 eV (77%) too low, the 5 splittings on the surface 0.29 eV (31%) too low and the 3 recombinations 0.28 eV (22%) too high. In rev-vdW-DF2, 29 differences between them of over 0.2 eV (0.87 on average) were 58% off, and 86% had the right sign. So rev-vdW-DF2 missed our pass mark (0.2 eV and 25%, with differences under 50% off and 85% right in sign). RPBE met it. Trends between faces are barely tested. No measured case had a halogen, a precursor or a large ligand, or was on Mo or a silicide.", "Against 9 binding energies of H, O and small molecules on Ru, Rh and Ir, derived from measurements, the mean absolute error was 0.33 eV (29% of the mean size) in rev-vdW-DF2, 0.49 (43%) in r²SCAN+rVV10, 0.33 (29%) in optB88-vdW and 0.29 (25%) in RPBE. In rev-vdW-DF2, all of them were too strong. RPBE's error is mostly that of NH₃ and two alkanes, which it binds too weakly or not at all. In rev-vdW-DF2, 7 differences between them of over 0.2 eV (0.61 on average) were 25% off, and 100% had the right sign. So rev-vdW-DF2 missed our pass mark (0.2 eV and 25%, with differences under 50% off and 85% right in sign). Trends between faces are barely tested. No measured case had a halogen, a precursor or a large ligand, or was on Mo or a compound."], "this_network": {"fragments": 26, "steps": {"with a saddle": 21, "with no saddle on their lowest proposed path": 4, "with an estimated top": 4, "dropped, since a fragment of theirs falls apart by itself": 4, "left out for want of a value": 2}, "layers": 6, "left_out": ["MoCl* + H* → Mo* + HCl*", "SiCl* + H* → HCl* + Si*"]}, "how_steps_are_given": "Each functional's list is the reaction energy and the barrier (electronic, in eV), and log10 of the rate constant per second at 200, 300 and 400 °C. All are for the bare face, and count from reactants that lie apart, so crowding changes them. A rate is the constant times each reactant's coverage, and a landing's is for one site at its dose's pressure. The bonds and the prefactor are rev-vdW-DF2's, and the prefactor goes with the electronic barrier at 300 °C. The lists of fastest steps rank only scissions, chosen transfers and desorption, and not additions or most other reverse steps, which may be faster.", "cycle": {"simulation": "rev-vdW-DF2's at 250 °C", "outcome": "self-limited growth", "its last cycle's balance for each Mo atom, to two figures, without traces but with side reactions, which an endless supply of gas can make huge": "140 MoCl5(g) + 50 SiH4(g) → Mo(s) + 140 MoCl4(g) + 5.2 SiCl4(g) + 10 SiHCl3(g) + 1.3 SiH2Cl2(g) + 29 SiCl2(g) + 4.6 SiH3Cl(g) + 12 Cl2(g) + 88 H2(g)", "doubt": "For its gases to leave at 250 °C, the model's crowding has to weaken their binding: MoCl4's by at least 3.7 eV, SiCl2's by at least 1.1 eV and Cl2's by at least 4.2 eV. On a real face they may stay, or react in another way.", "route": "One closed route along that cycle's net flows, for one unit of Mo. Others run beside it, so its net reaction needn't be the balance.", "net": {"reaction": "MoCl5(g) + 5/2 SiH4(g) → Mo(s) + 5/2 SiCl2(g) + 5 H2(g)", "electronic energy, and free energy at 200, 300 and 400 °C with each gas at 1 bar, in eV": {"rev-vdW-DF2": [0.17, -2.53, -3.04, -3.55], "r²SCAN+rVV10": [0.99, -1.71, -2.22, -2.74], "optB88-vdW": [0.4, -2.31, -2.81, -3.33], "RPBE": [0.28, -2.42, -2.93, -3.44]}, "agreement": "The functionals agree on the sign at 300 °C, where they differ by up to 0.82 eV, or 30% of its mean size.", "by_other_methods": {"about": "Enthalpy at 298 K, partly from measurement. The gases and the solid's free atoms are in each method, in Gaussians, with rev-vdW-DF2's vibrations. The atoms condense by their elements' measured enthalpies of sublimation (CRC Handbook, 2000), and a compound forms from its elements in rev-vdW-DF2. It has no spin–orbit coupling, whose lowering of a heavy atom would put deposition further downhill. No rate or simulation uses it. Against the tabulated enthalpies of 12 reductions of gaseous halides and oxides by H₂, the mean absolute error was 0.46 eV (20% of the mean size) in ωB97M-V, 0.55 (23%) in ωB97M(2) and 0.35 (15%) in CCSD(T). So ωB97M-V missed our pass mark (0.5 eV and 15%). On the 26 reactions by which the slabs' methods were checked, the mean absolute error was 0.72 eV (21% of the mean size) in ωB97M-V, 0.85 (25%) in ωB97M(2) and 0.32 (9.4%) in CCSD(T). On the 3 that burn ligands, the mean absolute error was 1.68 eV (2.7% of the mean size) in ωB97M-V, 1.68 (2.7%) in ωB97M(2) and 0.32 (2.1%) in CCSD(T) (on the 1 that gave a value). No scored case had Rh or Ir.", "enthalpy_at_25_°C_eV": {"CCSD(T)": -1.07, "ωB97M-V": -1.49, "ωB97M(2)": -0.74}}}, "doses": [{"dose": "MoCl5", "sum": "MoCl5(g) + 5/2 Si* → Mo(s) + 5/2 SiCl2(g)", "steps": [{"step": "MoCl5(g) → MoCl5*", "rev-vdW-DF2": [-6.33, 0.0, 3.7, 3.6, 3.6], "r²SCAN+rVV10": [-6.95, 0.0, 3.7, 3.6, 3.6], "optB88-vdW": [-6.17, 0.0, 3.7, 3.6, 3.6], "RPBE": [-4.09, 0.0, 3.7, 3.6, 3.6]}, {"step": "MoCl5* → MoCl2* + 3 Cl*, with no saddle by assumption", "note": "Many starts of MoCl5* fell apart as they relaxed on the learned potential PET-MAD, so the simulation lets it split and rejoin with no saddle, beside any path that has one. DFT didn't test that.", "reaction_energy_eV": {"rev-vdW-DF2": -2.35, "r²SCAN+rVV10": -2.27, "optB88-vdW": -2.41, "RPBE": -2.51}}, {"step": "MoCl2* → MoCl* + Cl*", "rev-vdW-DF2": [0.04, 0.38, 8.8, 9.5, 10.0], "r²SCAN+rVV10": [-0.01, 0.35, 9.1, 9.8, 10.2], "optB88-vdW": [0.06, 0.4, 8.6, 9.3, 9.9], "RPBE": [0.11, 0.49, 7.7, 8.6, 9.2], "bonds_at_the_saddle": "Mo–Cl 2.88 Å", "log10_prefactor": 12.8}, {"step": "MoCl* → Mo* + Cl*", "rev-vdW-DF2": [-0.3, 0.09, 11.7, 11.9, 12.0], "r²SCAN+rVV10": [-0.32, 0.08, 11.8, 12.0, 12.1], "optB88-vdW": [-0.28, 0.09, 11.7, 11.9, 12.0], "RPBE": [-0.19, 0.14, 11.2, 11.5, 11.6], "bonds_at_the_saddle": "Mo–Cl 2.72 Å", "log10_prefactor": 12.7}, {"step": "Cl* + Si* → SiCl*", "times": "5/2", "rev-vdW-DF2": [0.86, 1.22, -0.1, 2.1, 3.7], "r²SCAN+rVV10": [0.9, 1.31, -1.1, 1.3, 3.0], "optB88-vdW": [0.84, 1.21, 0.0, 2.3, 3.8], "RPBE": [0.49, 1.0, 2.2, 4.1, 5.4], "bonds_at_the_saddle": "Si–Cl 2.17 Å", "log10_prefactor": 12.9}, {"step": "SiCl* + Cl* → SiCl2*", "times": "5/2", "note": "In DFT further bonds parted beyond its top.", "rev-vdW-DF2": [1.32, 1.33, -1.2, 1.2, 2.9], "r²SCAN+rVV10": [1.5, 1.52, -3.3, -0.5, 1.5], "optB88-vdW": [1.32, 1.32, -1.2, 1.3, 3.0], "RPBE": [1.46, 1.48, -2.9, -0.2, 1.8], "bonds_at_the_saddle": "Cl–Si 2.40 Å", "log10_prefactor": 12.9}, {"step": "SiCl2* → SiCl2(g)", "times": "5/2", "rev-vdW-DF2": [3.06, 3.06, -15.0, -9.5, -5.6], "r²SCAN+rVV10": [3.47, 3.47, -19.3, -13.1, -8.7], "optB88-vdW": [2.98, 2.98, -14.0, -8.7, -5.0], "RPBE": [2.12, 2.12, -4.8, -1.1, 1.5], "log10_prefactor": 17.5}, {"step": "Mo* → Mo(s)", "reaction_energy_eV": {"rev-vdW-DF2": -1.12, "r²SCAN+rVV10": -1.18, "optB88-vdW": -1.03, "RPBE": -0.99}}]}, {"dose": "SiH4", "sum": "5/2 SiH4(g) → 5 H2(g) + 5/2 Si*", "steps": [{"step": "SiH4(g) → SiH4*", "times": "5/2", "rev-vdW-DF2": [-2.45, 0.0, 5.2, 5.1, 5.1], "r²SCAN+rVV10": [-2.78, 0.0, 5.2, 5.1, 5.1], "optB88-vdW": [-2.26, 0.0, 5.2, 5.1, 5.1], "RPBE": [-1.83, 0.0, 5.2, 5.1, 5.1]}, {"step": "SiH4* → SiH* + 3 H*, with no saddle by assumption", "times": "5/2", "note": "Many starts of SiH4* fell apart as they relaxed on the learned potential PET-MAD, so the simulation lets it split and rejoin with no saddle, beside any path that has one. DFT didn't test that.", "reaction_energy_eV": {"rev-vdW-DF2": -1.16, "r²SCAN+rVV10": -1.28, "optB88-vdW": -1.14, "RPBE": -1.11}}, {"step": "SiH* → Si* + H*", "times": "5/2", "rev-vdW-DF2": [-0.37, 0.33, 10.1, 10.6, 11.0], "r²SCAN+rVV10": [-0.38, 0.41, 9.3, 9.9, 10.4], "optB88-vdW": [-0.34, 0.35, 9.8, 10.4, 10.8], "RPBE": [-0.27, 0.41, 9.2, 9.9, 10.4], "bonds_at_the_saddle": "Si–H 2.07 Å", "log10_prefactor": 13.5}, {"step": "2 H* → H2*, with no saddle by assumption", "times": "5", "note": "Many starts of H2* fell apart as they relaxed on the learned potential PET-MAD, so the simulation lets it split and rejoin with no saddle, beside any path that has one. DFT didn't test that.", "reaction_energy_eV": {"rev-vdW-DF2": 1.01, "r²SCAN+rVV10": 1.13, "optB88-vdW": 0.99, "RPBE": 0.95}}, {"step": "H2* → H2(g)", "times": "5", "rev-vdW-DF2": [0.4, 0.4, 10.5, 11.1, 11.6], "r²SCAN+rVV10": [0.49, 0.49, 9.5, 10.3, 10.9], "optB88-vdW": [0.35, 0.35, 11.0, 11.6, 11.9], "RPBE": [0.21, 0.21, 12.6, 12.8, 13.0], "log10_prefactor": 14.7}]}]}, "competing_reactions": {"fastest_steps_of_each_reactant_and_ligand": {"MoCl5*": [{"step": "MoCl5* → MoCl2* + 3 Cl*, with no saddle by assumption", "values": "as above"}, {"step": "MoCl5* → MoCl4* + Cl*", "note": "Its top isn't a converged saddle, but is held where a learned potential's was. In DFT further bonds parted beyond its top.", "rev-vdW-DF2": [-1.35, 0.0, 12.5, 12.5, 12.4], "r²SCAN+rVV10": [-1.32, 0.11, 11.2, 11.4, 11.5], "optB88-vdW": [-1.41, 0.0, 13.0, 12.9, 12.8], "RPBE": [-1.34, 0.0, 13.0, 13.0, 12.9], "log10_prefactor": 12.5}, {"step": "MoCl5* + SiH3* → MoCl4* + SiH3Cl*", "note": "Its top isn't a converged saddle, but is held where a learned potential's was. In DFT further bonds parted beyond its top.", "rev-vdW-DF2": [-0.37, 0.6, 5.9, 7.0, 7.8], "r²SCAN+rVV10": [-0.29, 0.72, 4.5, 5.9, 6.9], "optB88-vdW": [-0.41, 0.56, 6.3, 7.4, 8.1], "RPBE": [-0.6, 0.63, 5.5, 6.7, 7.5], "log10_prefactor": 12.3}, {"step": "MoCl5* → MoCl5(g)", "rev-vdW-DF2": [6.33, 6.33, -48.5, -36.9, -28.8], "r²SCAN+rVV10": [6.95, 6.95, -55.1, -42.4, -33.4], "optB88-vdW": [6.17, 6.17, -46.8, -35.5, -27.6], "RPBE": [4.09, 4.09, -24.6, -17.2, -12.0], "log10_prefactor": 18.7}], "SiH4*": [{"step": "SiH4* → SiH3* + H*", "note": "Its lowest proposed path had no saddle. Any further barrier is the height of a pose on that path over the lowest one.", "rev-vdW-DF2": [-0.37, 0.0, 13.0, 13.1, 13.1], "r²SCAN+rVV10": [-0.39, 0.0, 13.0, 13.1, 13.1], "optB88-vdW": [-0.36, 0.0, 13.0, 13.1, 13.1], "RPBE": [-0.36, 0.0, 13.0, 13.1, 13.1], "log10_prefactor": 13.1}, {"step": "SiH4* → SiH* + 3 H*, with no saddle by assumption", "values": "as above"}, {"step": "SiH4* → SiH4(g)", "rev-vdW-DF2": [2.45, 2.45, -10.3, -5.7, -2.6], "r²SCAN+rVV10": [2.78, 2.78, -13.8, -8.7, -5.1], "optB88-vdW": [2.26, 2.26, -8.3, -4.1, -1.2], "RPBE": [1.83, 1.83, -3.6, -0.2, 2.1], "log10_prefactor": 15.8}]}, "the_precursor_alone": {"about": "One dose and purge of the precursor on the clean face at 400 °C, in rev-vdW-DF2's simulation.", "gases_given_off_less_taken_up_per_nm2": {"MoCl5(g)": -460, "MoCl4(g)": 460, "Cl2(g)": 230, "Cl(g)": 0.0086}, "left_on_each_nm2": {"Cl*": 11}, "doubt": "For its gases to leave at 400 °C, the model's crowding has to weaken their binding: MoCl4's by at least 3.1 eV and Cl2's by at least 3.7 eV. On a real face they may stay, or react in another way.", "one_of_its_routes": "MoCl5(g) → MoCl4(g) + 1/2 Cl2(g)", "steps": [{"step": "MoCl5(g) → MoCl5*", "values": "as above"}, {"step": "MoCl5* → MoCl4* + Cl*", "values": "as above"}, {"step": "MoCl4* → MoCl4(g)", "rev-vdW-DF2": [5.74, 5.74, -42.1, -31.6, -24.3], "r²SCAN+rVV10": [5.91, 5.91, -43.9, -33.1, -25.5], "optB88-vdW": [5.64, 5.64, -41.0, -30.7, -23.5], "RPBE": [3.59, 3.59, -19.2, -12.7, -8.2], "log10_prefactor": 18.9}, {"step": "2 Cl* → Cl2(g)", "times": "1/2", "note": "No minimum was found for Cl2*, whose pieces stand for it.", "rev-vdW-DF2": [6.01, 6.01, -47.2, -36.2, -28.5], "r²SCAN+rVV10": [6.52, 6.52, -52.7, -40.7, -32.3], "optB88-vdW": [6.01, 6.01, -47.2, -36.2, -28.5], "RPBE": [5.07, 5.07, -37.2, -28.0, -21.5], "log10_prefactor": 16.6}]}, "by_thermodynamics": {"about": "Each reactant's most favourable overall reaction by itself or with the film, whatever its rate, among the calculated solids and this network's gases, by rev-vdW-DF2's free energy at 300 °C.", "MoCl5": {"reaction": "3/2 Mo(s) + MoCl5(g) → 5/2 MoCl2(s)", "electronic energy, and free energy at 200, 300 and 400 °C with each gas at 1 bar, in eV": {"rev-vdW-DF2": [-3.11, -1.89, -1.65, -1.41], "r²SCAN+rVV10": [-3.41, -2.19, -1.95, -1.71], "optB88-vdW": [-3.35, -2.12, -1.88, -1.64], "RPBE": [-1.74, -0.52, -0.28, -0.04]}, "agreement": "The functionals agree on the sign at 300 °C, where they differ by up to 1.67 eV, or 116% of its mean size."}, "SiH4": {"reaction": "3 Mo(s) + SiH4(g) → Mo3Si(s) + 2 H2(g)", "electronic energy, and free energy at 200, 300 and 400 °C with each gas at 1 bar, in eV": {"rev-vdW-DF2": [-1.44, -1.94, -2.03, -2.13], "r²SCAN+rVV10": [-1.55, -2.05, -2.14, -2.23], "optB88-vdW": [-1.19, -1.69, -1.78, -1.88], "RPBE": [-1.24, -1.74, -1.83, -1.93]}, "agreement": "The functionals agree on the sign at 300 °C, where they differ by up to 0.36 eV, or 19% of its mean size."}}, "decomposition_in_the_gas": {"method": "Single points in Gaussian bases in our DFT code, on PBE0-D3(BJ) structures, for the single steps that a search with the learned potential OrbMol-v2 found likeliest. Saddles have transition-state theory's rates, and bonds that break without one a ceiling, from rejoining at every collision. The rates are for 10 Pa of the vapour in 100 Pa of N2, and are forward ones alone, so less is lost where the products rejoin. Surfaces, chains and routes of several steps aren't counted, and can be far faster. Against 5 measured rates of silanes' and aluminium alkyls' eliminations at high pressure, the rates were off by a mean factor of 18.1 in ωB97M-V, 19.8 in PBE0-D3(BJ) and 86.0 in r²SCAN-D4. As free-energy barriers, in ωB97M-V, 8 differences between them of over 0.2 eV (0.68 on average) were 29% off, and 100% had the right sign. So ωB97M-V missed our pass mark (tenfold, with differences under 50% off and 85% right in sign). No transition metal's rate was checked, nor the slowing at low pressure. These rates aren't in the simulation.", "MoCl5": {"fastest_at_400_°C": "MoCl5 → MoCl4 + Cl", "log10 of a ceiling on the calculated channels' forward rate per second at 200, 300 and 400 °C": {"ωB97M-V": [-2.2, 0.4, 2.0], "PBE0-D3(BJ)": [-3.7, -0.8, 1.1], "r²SCAN-D4": [-5.9, -2.4, -0.1], "ωB97M(2)": [-4.0, -1.0, 0.9], "CCSD(T)": [-3.0, -0.3, 1.5]}}, "SiH4": {"fastest_at_400_°C": "SiH4 → SiH2 + H2", "doubts": ["This molecule is one of the check's. At 837 °C and high pressure, ωB97M-V's rate for single molecules is 7.4 times too slow."], "log10 of the calculated channels' forward rate per second at 200, 300 and 400 °C": {"ωB97M-V": [-13.9, -9.4, -6.3], "PBE0-D3(BJ)": [-14.8, -10.2, -6.9], "r²SCAN-D4": [-15.2, -10.5, -7.2], "ωB97M(2)": [-14.9, -10.2, -7.0], "CCSD(T)": [-14.4, -9.8, -6.7]}}}}, "simulated_growth": {"about": "Simulated every 25 °C. Growth is the metal's atoms a nm² in the last cycle, and counts from 0.15. It's unlimited, as in chemical vapour deposition, if it's over 30 or if a dose of the precursor by itself still deposits over a quarter as much after 200 to 1,900 s of it, on the shared steps, which lack any traps or routes that this cycle's add. That deposit may then still be changing, by tenfold or more. What one reactant deposits otherwise is named at about that share, and etching is a net loss of the metal. Such rates assume an endless supply of gas. Self-limited growth needn't be saturated, since the cycle may clear the residues that stop a reactant by itself. A window is where growth is self-limited, the metal's share of the deposit is within 9 at.% of the film's, the precursor doesn't go on depositing with its residues, and no foreign solid is named. One is named only if it's favoured at the end of every dose (in unlimited growth, of the precursor's), among the elements and the incomplete set of compounds, nearly all binary, that were calculated. The face also has to hold over one atom a nm² of each of its foreign elements, even if only in whole ligands, so a solid may be favoured within a window too. Of several, the one that gains most for each of its atoms is named, though another may be more stable. Where the cycles swing, and no solid passes that test in all of them, one that passes it in over half of them is named. All four functionals put every checked deposition from a halide, a carbonyl or RuO4 too far uphill, by about half of its enthalpy's mean size, so a lack of growth, or etching, may be false even where they agree.", "doubt": "MoCl4 leaves as fast as its vapour pressure in the model allows at 50 to 75 °C in optB88-vdW. That rate is an upper bound, and the pressure can be several powers of ten off, so any etching, onset or end of growth there is unsure. Whether rev-vdW-DF2 has a window rests on which adsorbates are assumed to crowd each other.", "rev-vdW-DF2": {"outcomes": {"50 °C": "no growth of Mo", "75 to 650 °C": "self-limited growth"}, "°C": [100, 150, 200, 250, 300, 350, 400], "Mo in a cycle": [0.25, 0.32, 0.41, 0.41, 0.45, 0.49, 0.56], "Mo from the precursor alone": [0, 0, 0, 0, 0, 0, 0], "at_50_°C_where_the_cycles_give_no_growth": {"left_on_each_nm2": {"Si*": 17, "H*": 14, "Cl*": 6.0}, "most_limiting_step": "MoCl* → Mo* + Cl*, in the dose and purge of MoCl5. Its barrier on the bare face is 0.09 eV. Made ten times faster both ways, it raises the growth a few cycles later from 0.049 to 0.12, the most of 25 tried that pile up no residue. Over the last 20 of 200 more cycles the mean growth is 0.12 with that haste, and 0.049 without. It makes a bare adatom, which real growth may not need."}}, "r²SCAN+rVV10": {"outcomes": {"50 °C": "no growth of Mo", "75 to 650 °C": "self-limited growth"}, "°C": [100, 150, 200, 250, 300, 350, 400], "Mo in a cycle": [0.27, 0.41, 0.48, 0.61, 0.73, 0.59, 0.56], "Mo from the precursor alone": [0, 0, 0, 0, 0, 0, 0], "at_50_°C_where_the_cycles_give_no_growth": {"left_on_each_nm2": {"Si*": 17, "H*": 14, "Cl*": 6.1}, "most_limiting_step": "MoCl* → Mo* + Cl*, in the dose and purge of MoCl5. Its barrier on the bare face is 0.08 eV. Made ten times faster both ways, it raises the growth a few cycles later from 0.07 to 0.14, the most of 25 tried that pile up no residue. Over the last 20 of 200 more cycles the mean growth is 0.14 with that haste, and 0.07 without. It makes a bare adatom, which real growth may not need."}}, "optB88-vdW": {"outcomes": {"50 °C": "self-limited growth, with solid MoSi2 favoured", "75 °C": "no growth of Mo, with solid MoSi2 favoured", "100 to 650 °C": "self-limited growth"}, "°C": [100, 150, 200, 250, 300, 350, 400], "Mo in a cycle": [0.21, 0.32, 0.35, 0.33, 0.35, 0.41, 0.61], "Mo from the precursor alone": [0, 0, 0, 0, 0, 0, 0]}, "RPBE": {"outcomes": {"50 °C": "no growth of Mo", "75 to 400 °C": "self-limited growth", "425 to 475 °C": "etching", "500 °C": "self-limited growth", "525 °C": "no growth of Mo", "550 to 650 °C": "etching"}, "°C": [100, 150, 200, 250, 300, 350, 400], "Mo in a cycle": [0.53, 0.52, 0.47, 0.42, 0.39, 0.38, 0.25], "Mo from the precursor alone": [0, 0, 0, 0, 0, 0, -0.21], "at_50_°C_where_the_cycles_give_no_growth": {"left_on_each_nm2": {"Si*": 17, "H*": 9.8, "Cl*": 3.6}, "most_limiting_step": "MoCl2* → MoCl* + Cl*, in the dose and purge of MoCl5. Its barrier on the bare face is 0.49 eV. Made ten times faster both ways, it raises the growth a few cycles later from 0.15 to 0.32, the most of 28 tried that pile up no residue. Over the last 20 of 200 more cycles the mean growth is 0.32 with that haste, and 0.15 without."}}, "rev-vdW-DF2, if every adsorbate crowds every other": {"50 to 225 °C": "no growth of Mo, with solid MoCl2 favoured", "250 to 325 °C": "no growth of Mo, with solid MoSi2 favoured", "350 to 475 °C": "no growth of Mo", "500 to 650 °C": "self-limited growth"}, "rev-vdW-DF2, if a metal atom can join or leave the film with one halogen, as at a kink": {"50 °C": "no growth of Mo", "75 to 650 °C": "self-limited growth"}}, "one_simulated_cycle": {"about": "Cycle 3 of rev-vdW-DF2's simulation at 250 °C, on each nm². Only the largest amounts are given.", "doses": [{"dose": "MoCl5", "gases_given_off_less_taken_up": {"MoCl5(g)": -56, "MoCl4(g)": 56, "SiCl2(g)": 12, "Cl2(g)": 4.9, "SiCl4(g)": 2.1, "SiHCl3(g)": 0.015}, "left_after_its_purge": {"Cl*": 11, "SiCl3*": 3.4}}, {"dose": "SiH4", "gases_given_off_less_taken_up": {"H2(g)": 36, "SiH4(g)": -21, "SiHCl3(g)": 4.2, "SiH3Cl(g)": 1.9, "SiH2Cl2(g)": 0.54, "SiCl2(g)": 0.044}, "left_after_its_purge": {"Si*": 18, "Cl*": 5.3}}]}, "simulated_window_up_to_400_°C": {"rev-vdW-DF2": "75 to 400 °C", "r²SCAN+rVV10": "75 to 400 °C", "optB88-vdW": "100 to 400 °C", "RPBE": "75 to 400 °C", "agreement": "All have one, and share 100 to 400 °C.", "rev-vdW-DF2, if every adsorbate crowds every other": "none", "rev-vdW-DF2, if the steps whose tops weren't found have no barrier": "75 to 400 °C", "rev-vdW-DF2, if a metal atom can join or leave the film with one halogen, as at a kink": "75 to 400 °C", "caveat": "Within rev-vdW-DF2's window, a long dose of the precursor by itself favours solid MoCl2. It might go on decomposing on that solid, which the model can't show, so a real window may end far lower.", "solids_within_a_cycle": "At 250 °C rev-vdW-DF2 favours solid MoCl2 after MoCl5, by 0.47 eV an atom; and Si after SiH4, by 2.67 eV an atom. The model keeps such atoms on top, for another dose to remove, so a real film may be less pure, or that solid.", "self-limited growth, without the window's other conditions": {"rev-vdW-DF2": "75 to 400 °C", "r²SCAN+rVV10": "75 to 400 °C", "optB88-vdW": "50 and 100 to 400 °C", "RPBE": "75 to 400 °C"}}}